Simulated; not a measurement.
{"formula": "ZnGa2Se4", "space_group": "I-4", "property": "the gap and the moments in a hybrid functional", "method": {"name": "a hybrid functional, starting from the crystal as relaxed in r²SCAN", "program": "dft", "settings": {"hybrid": "PBE0"}, "run_in": "PBE0", "as_run": ["The DFT code calculated the crystal as relaxed in r²SCAN, with no atom moved, in PBE0, which has 25% exact exchange at every range, with the rest of exchange and correlation from PBE."], "in_general": "Bands and any moments are made self-consistent in the hybrid from the ground state's magnetic order, with atoms held and without spin–orbit coupling. The less a crystal screens, the more exact exchange it needs. In our tests against 125 nonmagnetic solids' measured gaps, HSE06 was mostly nearer where PBE0 gave under 5 eV, which averaged 0.5 too wide. PBE0 was nearer above. Beyond 6.5 eV both fell short. The DFT code gives the levels and the moments, and our own scripts find the band edges among them."}, "notes": ["The DFT code calculated the crystal as relaxed in r²SCAN, with no atom moved, in PBE0, which has 25% exact exchange at every range, with the rest of exchange and correlation from PBE."], "values": {"band_gap_by_PBE0_in_eV": 3.15}, "structure": {"cell": {"a": 5.569, "c": 10.929}, "sites": [["Zn", "2a", 0, 0, 0], ["Ga", "2b", 0, 0, 0.5], ["Ga", "2c", 0, 0.5, 0.25], ["Se", "8g", 0.2362, 0.257, 0.6322]], "relaxed_in": "r²SCAN", "starting_structure": "a calculated one from the Materials Project"}, "notes_on_the_results": {"notes": ["Band gap (PBE0): 3.15 eV, direct, at Γ. r²SCAN's own gap is 2.04 eV, and direct."]}, "run_times": {"this_calculation": ["PBE0 single point with band energies (7 atoms, 4×4×4 k-mesh, bands at 2 k-points): 25 s on 16 vCPUs (AMD EPYC)."]}}